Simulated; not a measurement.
{"formula": "La4Ir3Ga", "space_group": "Pmm2", "property": "Bader charges", "method": {"name": "r²SCAN, with Bader's analysis of the density", "program": "our DFT code", "known_error": "In our tests on over 100 crystals, our DFT code's and VASP's mean charges of an element differed by 0.01 e in the median, and by about 0.3 e at most, in perchlorates, where our DFT code's match a calculation with all the electrons."}, "notes": ["Sites are numbered by element in the order of the structure's list, and are given only where an element's atoms differ by 0.05 e or more.", "A Bader charge is not an oxidation state: in a salt it's usually smaller, and in an alloy it also counts how the atoms share the space.", "Our own script averages the atoms' charges, and gives any maximum of the density on a bond between two like atoms of a non-metal or metalloid to those atoms.", "Electrons between the atoms, as in an electride, count as an atom's unless the density has a maximum there.", "The values leave out spin–orbit coupling."], "structure": {"cell": {"a": 4.057, "b": 4.44, "c": 11.074}, "sites": [["La", "1a", 0, 0, 0], ["La", "1b", 0, 0.5, 0.2957], ["La", "1c", 0.5, 0, 0.5083], ["La", "1d", 0.5, 0.5, 0.7706], ["Ir", "1a", 0, 0, 0.7357], ["Ir", "1b", 0, 0.5, 0.5525], ["Ir", "1c", 0.5, 0, 0.203], ["Ga", "1d", 0.5, 0.5, 0.0823]], "relaxed_in": "r²SCAN", "starting_structure": "a calculated one from the Alexandria database"}, "values": {"mean_charges_e": {"La": 1.37, "Ir": -1.61, "Ga": -0.64}, "charges_of_unlike_sites_e": {"La1": 1.31, "La2": 1.34, "La3": 1.42, "La4": 1.4, "Ir1": -1.55, "Ir2": -1.54, "Ir3": -1.73}, "mean_basin_volumes_Å3": {"La": 22.7, "Ir": 28.6, "Ga": 23.1}}, "ground_state": {"method": "r²SCAN", "program": "our DFT code", "energy_above_hull_meV_per_atom": 47, "magnetic_order": "none"}, "run_times": {"this_property": ["Our DFT code, r²SCAN single point with Bader charges (8 atoms, 432 k-points): 50 s on 4 vCPUs (AMD EPYC)."]}}